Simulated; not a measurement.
{"formula": "Gd4Co3Ga16", "space_group": "P4/mmm", "property": "magnetic ground state among collinear orders", "method": {"name": "r²SCAN", "program": "dft", "known_error": "On compounds whose moments are Gd's in our tests, it told rightly whether a magnet has a net moment or is an antiferromagnet in 74 of 88, and gave a net moment to 14 of the 68 antiferromagnets. Its competing phases and elements may have used any of our builds. Put on one zero, their energies agreed within 0.13 meV per atom in nine of ten, but about one magnetic run in fifty ended in another state."}, "notes": ["The moments are spins alone, and a site's is that within a sphere whose radius is about 0.4 of its atom's shortest bond.", "A label such as Co2 counts that element's sites, in the structure's order.", "Plain r²SCAN's moments in the antiferromagnetic metals that we tested were about right where the measured ones are large, but 1 to 2 μB too high where those are about 2 μB or less. Plain r²SCAN also gives moments, small or large, to many metals that have no magnetic order."], "caution": "Some of these results are doubtful; see the notes after them.", "structure": {"cell": {"a": 5.999, "c": 11.057}, "sites": [["Gd", "4i", 0, 0.5, 0.1956], ["Co", "1a", 0, 0, 0], ["Co", "2e", 0, 0.5, 0.5], ["Ga", "2g", 0, 0, 0.2194], ["Ga", "2h", 0.5, 0.5, 0.1929], ["Ga", "4j", 0.281, 0.281, 0], ["Ga", "8r", 0.249, 0.249, 0.3858]], "relaxed_in": "r²SCAN", "starting_structure": "a calculated one from the Materials Project"}, "values": {"magnetic_order": "antiferromagnetic", "kind_of_order_is_decided_in_this_method": true, "net_moment_μB_per_formula_unit": 0.0, "site_moments_μB": {"Gd": [7.09, -7.09], "Co2": [0.19, -0.19]}, "list_of_orders": [{"order": "the ground state's order (spins opposed in all of the Gd–Gd pairs at 4.24 Å, none at 4.33 Å and none at 6.73 Å)", "energy_meV_per_magnetic_atom": -15.3}, {"order": "spins opposed in half of the Gd–Gd pairs at 4.24 Å, all at 4.33 Å and all at 6.73 Å", "energy_meV_per_magnetic_atom": -14.8}, {"order": "spins opposed in all of the Gd–Gd pairs at 4.24 Å, none at 4.33 Å and all at 6.73 Å", "energy_meV_per_magnetic_atom": -14.7}, {"order": "spins opposed in half of the Gd–Gd pairs at 4.24 Å, all at 4.33 Å and none at 6.73 Å", "energy_meV_per_magnetic_atom": -14.5}, {"order": "parallel spins", "energy_meV_per_magnetic_atom": 0}]}, "ground_state": {"method": "r²SCAN", "program": "dft", "energy_above_hull_meV_per_atom": 0}, "notes_on_the_results": {"notes": ["By their coarse meshes of k-points, the list's energies can be several meV off.", "Spins are opposed in all of the Gd–Gd pairs at 4.24 Å and in none at 4.33 Å. The spins form alternating (100) layers, 3.0 Å apart.", "This is the lowest state found from 13 collinear starts. The list's distances and energies, per Gd, are from rougher runs with fewer k-points, on the structure relaxed from parallel spins. With the full k-points, and relaxed only where that promised a gain, this state lies 16.7 meV per Gd below parallel spins. Relaxing this order promised next to no gain, so its structure is the one to which the parallel start relaxed. The list leaves out further states, from −14.3 up."]}}